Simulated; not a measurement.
{"formula": "Nb2Se3", "space_group": "P2_1/m", "property": "vacancy", "of": {"defect": "Nb vacancy", "site": ["Nb", "2e", 0.3216, 0.25, 0.5023], "charge": 0}, "method": {"name": "r²SCAN supercell, relaxed in a fixed cell", "program": "dft", "known_error": "In 25 pure metals the vacancy's energy was 0.3 eV from the measured one on average and up to 1.1 eV off; no alloy or metallic compound was checked, and of magnetic compounds only two oxides, whose O vacancies were 0.3 and 0.9 eV too high."}, "notes": ["It is in a supercell of 60 atoms that repeats every 10.0 Å.", "In the compound the chemical potential of Nb is at most its element's, and wherever it is lower, the vacancy costs less by as much.", "An element's sites are numbered in the order in which the structure lists them."], "caution": "Some of these results are doubtful; see the notes after them.", "values": {"formation_energy_with_its_atom_put_in_its_element_eV": 1.86, "the_same_with_no_atom_moved_eV": 2.54, "element_as": "bcc Nb (space group Im-3m)", "change_of_net_moment_muB": null}, "structure": {"cell": {"a": 6.601, "b": 3.471, "c": 9.293, "beta": 104.17}, "sites": [["Nb", "2e", 0.1148, 0.25, 0.1341], ["Nb", "2e", 0.3216, 0.25, 0.5023], ["Se", "2e", 0.5248, 0.25, 0.298], ["Se", "2e", 0.7304, 0.25, 0.0123], ["Se", "2e", 0.9666, 0.25, 0.6576]], "relaxed_in": "r²SCAN", "starting_structure": "a measured one from the Crystallography Open Database"}, "ground_state": {"method": "r²SCAN", "program": "dft", "energy_above_hull_meV_per_atom": 38, "magnetic_order": "none"}, "notes_on_the_results": {"notes": ["Of the sites that DFT relaxed, the cheapest is Nb2.", "Relaxing moves the nearest atoms: 6 Se by between 0.27 Å inwards and 0.04 Å outwards; 2 Nb by 0.11 Å outwards on average. The only distance that shortens by 0.4 Å or more, to under 3.6 Å, is Nb–Nb, from 3.47 to 3.07 Å.", "The vacancy is set against the supercell relaxed without it, which lies 0.08 eV under the undistorted crystal. A learned potential (PET-OMat) gave DFT its first guesses, and found no other low minimum by pushing the atoms around this vacancy. Also relaxed: Nb1, 0.37 eV higher (its largest move is Se's 0.32 Å). That comparison is only on the relaxation's coarser k-points.", "It came out with a moment of 1.0 μB, which isn't settled, since r²SCAN gives false moments to some non-magnetic metals."]}, "run_times": {"this_property": ["The learned potential PET-OMat, relaxations of a supercell with a vacancy (59 atoms, 2 defect positions): 54 s on 16 vCPUs (AMD EPYC).", "r²SCAN relaxation in a fixed cell, 5 runs (18 k-points): from 1.7 min (60 atoms, 7 steps) to 3.4 min (59 atoms, spin-polarised, 4 steps) on 16 vCPUs (AMD EPYC), summing to 13 min.", "r²SCAN single point, 12 runs: from 15 s (10 atoms, 720 k-points) to 11 min (59 atoms, 120 k-points, spin-polarised) on 16 vCPUs (AMD EPYC), summing to 39 min.", "r²SCAN single point (10 atoms, 108 k-points): 12 s on 4 vCPUs (AMD EPYC).", "Together these used 14 vCPU-hours.", "Its runs, timed or not, include those on the perfect crystal, but not any shared ones behind its element's energy."]}}